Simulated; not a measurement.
{"formula": "ZnInGaTeS3", "space_group": "P1", "property": "relaxed structure and formation energy", "method": {"name": "r²SCAN+rVV10", "program": "dft", "known_error": "On compounds with a large volume per atom in our tests, it missed measured formation enthalpies by 0.06 eV per atom and volumes by 1.7% on average. Its competing phases and elements may have used any of our builds. Put on one zero, their energies agreed within 0.13 meV per atom in nine of ten, but about one magnetic run in fifty ended in another state."}, "notes": ["A learned potential took the relaxation's first steps, and DFT finished it. No distortion of lower symmetry was looked for, except any that an order of spins or orbitals brings, so the crystal may be unstable against one.", "The values with spin–orbit coupling rest on a further run, with no atom moved. All the others leave it out.", "The hull is built from a list of measured and predicted phases of these elements, in the same method. Most of those were relaxed by a learned potential and then loosely by DFT, which in a few left the potential's cell as it was.", "A label such as S1 counts that element's sites, in the structure's order.", "Our list of phases has no other structure of this formula, so none was compared.", "The gap in r²SCAN+rVV10 is typically 20 to 30% too narrow, by our tests."], "structure": {"cell": {"a": 5.664, "b": 5.676, "c": 6.558, "alpha": 113.24, "beta": 113.09, "gamma": 92.3}, "sites": [["Zn", "1a", 0, 0, 0], ["In", "1a", 0.4849, 0.5231, 0.0073], ["Ga", "1a", 0.2627, 0.7867, 0.5229], ["Te", "1a", 0.8796, 0.3762, 0.3075], ["S", "1a", 0.116, 0.1196, 0.7438], ["S", "1a", 0.3606, 0.9047, 0.2647], ["S", "1a", 0.6156, 0.6595, 0.743]], "relaxed_in": "r²SCAN+rVV10", "before_relaxation": {"source": "a calculated one from the Open Quantum Materials Database", "space_group": "P1", "cell": {"a": 5.722, "b": 5.73, "c": 6.622, "alpha": 112.96, "beta": 112.86, "gamma": 92.47}, "sites": [["Zn", "1a", 0, 0, 0], ["In", "1a", 0.485, 0.5228, 0.0073], ["Ga", "1a", 0.2635, 0.787, 0.5231], ["Te", "1a", 0.8794, 0.3766, 0.3081], ["S", "1a", 0.1173, 0.1203, 0.7426], ["S", "1a", 0.3621, 0.9048, 0.2635], ["S", "1a", 0.616, 0.6589, 0.7418]]}}, "values": {"formation_energy_eV_per_atom": -0.729, "energy_above_hull_meV_per_atom": 49, "cohesive_energy_eV_per_atom": 3.46, "band_gap_eV": 1.91, "gap_is_direct": true, "least_direct_gap_eV": 1.91, "density_g_per_cm3": 4.54, "volume_Å3_per_atom": 24.77, "magnetic_order": "none", "formation_energy_with_spin_orbit_eV_per_atom": -0.727, "band_gap_with_spin_orbit_eV": 1.86, "least_direct_gap_with_spin_orbit_eV": 1.86, "dimensions_of_bonding": 3, "is_polar": true, "nearest_neighbours_Å": {"Ga–S": 2.29, "Zn–S": 2.33, "In–S": 2.48, "Ga–Te": 2.59}, "neighbours": {"Zn": "3 S (1 at 2.33 and 2 at 2.35 Å) and 1 Te at 2.62 Å [ZnS₃Te tetrahedron, angles 103 to 116°]", "In": "3 S (1 at 2.48, 1 at 2.49 and 1 at 2.50 Å) and 1 Te at 2.75 Å [InS₃Te tetrahedron, angles 104 to 113°]", "Ga": "3 S (1 at 2.29 and 2 at 2.30 Å) and 1 Te at 2.59 Å [GaS₃Te tetrahedron, angles 103 to 118°]", "Te": "1 Ga at 2.59 Å, 1 Zn at 2.62 Å and 1 In at 2.75 Å", "S1, S2 and S3": "1 Ga at 2.29 to 2.30 Å, 1 Zn at 2.33 to 2.35 Å and 1 In at 2.48 to 2.50 Å"}, "shortest_distances_of_other_pairs_Å": {"Zn–Ga": 3.78, "In–Ga": 3.83, "Zn–In": 3.93}, "lowest_mixture_of_other_formulas": [{"formula": "ZnGa2S4", "space_group": "I-4", "share_of_atoms": 0.5, "formation_energy_eV_per_atom": -0.893, "structure_is_from": "the Materials Project"}, {"formula": "In2Te3", "space_group": "Cc", "share_of_atoms": 0.238, "formation_energy_eV_per_atom": -0.42, "structure_is_from": "our own calculations"}, {"formula": "ZnIn2S4", "space_group": "Fd-3m", "share_of_atoms": 0.167, "formation_energy_eV_per_atom": -0.838, "structure_is_from": "the Materials Project"}, {"formula": "ZnS", "space_group": "F-43m", "share_of_atoms": 0.095, "formation_energy_eV_per_atom": -0.973, "structure_is_from": "the Materials Project"}], "energy_above_that_mixture_meV_per_atom": 49}, "notes_on_the_results": {"notes": ["Through its 1 Te and 3 S, Zn shares corners with 4 In and 4 Ga. Through its 1 Te and 3 S, In shares corners with 4 Zn and 4 Ga. Through its 1 Te and 3 S, Ga shares corners with 4 Zn and 4 In.", "The formation energy is relative to hcp Zn, fcc In, α-Ga, trigonal Te and orthorhombic S₈.", "No moments survive from a start with parallel spins.", "The band gap is direct, at Γ."]}, "run_times": {"relaxation_and_ground_state": ["The learned potential PET-MAD, first guess at the structure, which DFT may not use (7 atoms): 16 s on 4 vCPUs (AMD EPYC).", "r²SCAN+rVV10 single point, 2 runs (7 atoms): 14 s (45 k-points) and 28 s (4×4×4 k-mesh, spin-polarised) on 4 vCPUs (AMD EPYC).", "r²SCAN+rVV10 single point (7 atoms, 294 k-points): 13 s on 16 vCPUs (AMD EPYC).", "r²SCAN+rVV10 relaxation (7 atoms, 4×4×4 k-mesh, 6 steps): 13 s on 16 vCPUs (AMD EPYC).", "r²SCAN+rVV10 single point with band energies (7 atoms, 4×4×4 k-mesh, bands at 202 k-points): 35 s on 16 vCPUs (AMD EPYC).", "r²SCAN+rVV10 single point with band energies (7 atoms, 4×4×4 k-mesh, bands at 7 k-points): 11 s on 4 vCPUs (AMD EPYC).", "r²SCAN+rVV10+SOC single point with band energies (7 atoms, 45 k-points, bands at 13 k-points): 10 s on 16 vCPUs (AMD EPYC).", "Together these used 24 vCPU-minutes."]}}